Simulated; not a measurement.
{"formula": "C2H4N4O3S", "space_group": "P2_1/c", "property": "orbital make-up of the electronic states", "method": {"name": "r²SCAN+rVV10, with Löwdin's projections of the states", "program": "our DFT code", "known_error": "In our tests on 61 crystals, our DFT code and VASP agreed within 0.05 eV on a centre and 1 point on a share nine times in ten, but another choice of orbitals often changes a share by 10 to 60% of itself, and typically moves a centre by 0.1 eV, or by 0.3 for an early metal's d and 0.7 for a metal's p."}, "notes": ["Our DFT code projects the states on free atoms' orbitals, made orthogonal by Löwdin's method, and our own script averages over energy, so counts and shares are approximate.", "A shell's centre is the mean energy of the middle 80% of its filled states, over all its element's atoms, and its marks are the means around their 10% and 90% points. Its count includes its share of the bonds, so a formally empty shell has one too.", "Energies are from the valence-band top, and states are counted down to −12 eV. A shell may have gaps between its marks, so its centre is a mean and needn't be a level. Weight in a distant band can pull a mark far out, and the centre too.", "The shares of the highest filled and the lowest empty state are means over any states that are degenerate with them. Those within 0.3 eV can differ, since a flatter band nearby can outweigh that state.", "The rest of the states lies in shells that aren't named, such as most elements' outer s, or in no orbital, as between the atoms.", "The remaining notes are on the crystal's structure and ground state.", "In a crystal of molecules, the gap in r²SCAN+rVV10 was typically 35 to 45% narrower than by G₀W₀ in our tests."], "caution": "Some of these results are doubtful; see the notes after them.", "structure": {"cell": {"a": 6.519, "b": 8.329, "c": 10.781, "beta": 101.46}, "sites": [["C", "4e", 0.0468, 0.204, 0.2842], ["C", "4e", 0.2556, 0.1559, 0.491], ["H", "4e", 0.0508, 0.6955, 0.3093], ["H", "4e", 0.2804, 0.0932, 0.0145], ["H", "4e", 0.3746, -0.0127, 0.6233], ["H", "4e", 0.4378, 0.1853, 0.6678], ["O", "4e", 0.2469, 0.7148, 0.5018], ["O", "4e", 0.3887, 0.5318, 0.6356], ["O", "4e", 0.4194, 0.7168, 0.1875], ["N", "4e", 0.1061, 0.1619, 0.8396], ["N", "4e", 0.2239, 0.19, 0.9564], ["N", "4e", 0.3501, 0.6761, 0.6071], ["N", "4e", 0.3665, 0.1066, 0.5994], ["S", "4e", 0.1296, 0.0331, 0.3703]], "relaxed_in": "r²SCAN+rVV10", "starting_structure": "a measured one from the Crystallography Open Database"}, "values": {"filled_shells": {"C 2p": {"electrons_per_atom": 2.4, "centre_eV": -5.79, "lower_mark_eV": -10.3, "upper_mark_eV": -1.9}, "H 1s": {"electrons_per_atom": 0.5, "centre_eV": -7.99, "lower_mark_eV": -10.9, "upper_mark_eV": -4.9}, "O 2p": {"electrons_per_atom": 4.5, "centre_eV": -3.23, "lower_mark_eV": -8.4, "upper_mark_eV": -0.7}, "N 2p": {"electrons_per_atom": 3.2, "centre_eV": -5.91, "lower_mark_eV": -10.4, "upper_mark_eV": -1.0}, "S 3p": {"electrons_per_atom": 3.8, "centre_eV": -3.68, "lower_mark_eV": -8.1, "upper_mark_eV": -1.1}}, "shares_within_0.3_eV_of_the_valence_band_top_percent": {"N 2p": 63, "S 3p": 16, "C 2p": 11, "O 2p": 8, "the rest": 1}, "shares_within_0.3_eV_of_the_conduction_band_bottom_percent": {"O 2p": 39, "N 2p": 32, "C 2p": 15, "S 3p": 5, "the rest": 8}, "shares_of_the_highest_filled_state_percent": {"N 2p": 64, "S 3p": 20, "C 2p": 11, "O 2p": 3, "the rest": 1}, "shares_of_the_lowest_empty_state_percent": {"O 2p": 32, "N 2p": 30, "C 2p": 21, "S 3p": 7, "H 1s": 1, "the rest": 9}}, "ground_state": {"method": "r²SCAN+rVV10", "program": "our DFT code", "energy_above_hull_meV_per_atom": 451, "magnetic_order": "none"}, "notes_on_the_results": {"notes": ["What a shell has below the lowest energy that is counted, as in the 2s bands of N, O and F, is left out, so its count can be short. That limit may run through a band here, so the marks and centres of C 2p, H 1s and N 2p may depend on it."]}, "run_times": {"this_property": ["Our DFT code, r²SCAN+rVV10 single point with density of states (56 atoms, 36 k-points, 378-point k-mesh for the density of states): 69 s on 16 vCPUs (AMD EPYC)."]}}